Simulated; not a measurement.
{"formula": "SrMgAu2Ga2", "space_group": "P-3m1", "property": "surface energy and work function", "of": {"face": "(1 0 -1 0)", "termination": "half a plane of SrMg, with AuGa at 1.29 Å beneath it as cut"}, "method": {"name": "r²SCAN on a slab", "program": "dft", "known_error": "In our r²SCAN tests, work functions were 0.2 eV too low on average and up to 0.7 (37 faces of 16 crystals), and five elements' mean surface energies within 21% of measurement; compounds' are untested."}, "notes": ["The surface stress is rough: in our test on one face of a metal, it went from 0.8 to 1.9 N/m with the mesh and the thickness.", "The cut leaves half of one plane on each side, and a face that ends in a whole plane can have very different values.", "The slab is bare and stoichiometric. A learned potential (PET-OMat) chose its cut and starting positions, from which r²SCAN relaxed it. A reconstruction may have been missed, and no other thickness was tried.", "The values leave out spin–orbit coupling."], "structure": {"cell": {"a": 4.456, "c": 7.474}, "sites": [["Sr", "1a", 0, 0, 0], ["Mg", "1b", 0, 0, 0.5], ["Au", "2d", "1/3", "2/3", 0.3125], ["Ga", "2d", "1/3", "2/3", 0.6993]], "relaxed_in": "r²SCAN", "starting_structure": "a calculated one from the Alexandria database", "slab": {"atoms": 48, "thickness_A": 15.4, "surface_cell": {"a": 7.47, "b": 8.91, "gamma": 90.0}}}, "values": {"surface_energy_J_per_m2": 1.13, "work_function_eV": 3.27, "tensile_surface_stress_averaged_over_directions_N_per_m": 0.7, "outer_atoms_move_out_from_slab_middle_A": {"Sr": -0.32, "Mg": -0.18}}, "ground_state": {"method": "r²SCAN", "program": "dft", "energy_above_hull_meV_per_atom": 0, "magnetic_order": "none"}, "notes_on_the_results": {"notes": ["The cut breaks 9.0 Mg–Au (2.93 Å), 9.0 Mg–Ga (2.97 Å), 9.0 Sr–Au (3.47 Å), 9.0 Sr–Ga (3.42 Å) and 6.0 Au–Ga (2.57 Å) bonds per nm², for the two new faces together.", "Another cut of this face gives 1.1 J/m², as the mean of its two sides.", "Another cut of this face gives 1.09 J/m², as the mean of its two sides."]}, "run_times": {"this_property": ["The learned potential PET-OMat, first guess at the structure, which DFT may not use (6 atoms): 10 s on 4 vCPUs (AMD EPYC).", "The learned potential PET-OMat, screening and relaxations of candidate slabs, 3 runs (at most 112 atoms): from 35 s (1 face) to 2.1 min (12 faces) on 16 vCPUs (Intel Xeon), summing to 3.3 min.", "r²SCAN relaxation in a fixed cell, 7 runs (cell with vacuum): from 13 s (12 atoms, 81 k-points, 5 steps) to 2.6 min (48 atoms, 27 k-points, 6 steps) on 16 vCPUs, summing to 9.9 min.", "r²SCAN single point, 4 runs: from 32 s (6 atoms, 1,521 k-points) to 2.0 min (6 atoms, 1,768 k-points) on 4 vCPUs (Intel Xeon), summing to 5.4 min.", "r²SCAN single point, 10 runs: from 28 s (12 atoms, 819 k-points) to 2.5 min (30 atoms, 91 k-points, cell with vacuum) on 16 vCPUs, summing to 14 min.", "Together these used 7.6 vCPU-hours.", "These runs were for 7 cuts of its faces together."]}}